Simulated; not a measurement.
{"formula": "TaPd12Cu6", "space_group": "R-3", "property": "electric field gradients and quadrupole couplings", "method": {"name": "r²SCAN", "program": "our DFT code", "known_error": "In our tests on 74 crystals, 83 quadrupole couplings of various elements lay typically 10% from the measured ones, and within 25% four times in five, though small ones can be far off."}, "notes": ["The gradients are for atoms at rest. Vzz is the tensor's principal value of largest size. A coupling is the size of eQVzz/h, for the isotope's tabulated quadrupole moment Q (Stone, IAEA, INDC(NDS)-0833, 2021). A site's number counts its element's sites in the structure's order.", "Spin–orbit coupling is left out, which can move the gradients at and beside Ta. In our tests it moved some heavy elements' by next to nothing, and Bi's in Bi₂Se₃ by over half."], "caution": "Some of these results are doubtful; see the notes after them.", "values": {"sites": {"Ta": {"Vzz_1e21_V_per_m2": -3.36, "asymmetry": 0.0, "isotope": "181Ta", "quadrupole_coupling_size_MHz": 257, "highest_NQR_line_MHz": 55.2}, "Pd1": {"Vzz_1e21_V_per_m2": 6.17, "asymmetry": 0.52, "isotope": "105Pd", "quadrupole_coupling_size_MHz": 98.5, "highest_NQR_line_MHz": 28.2}, "Pd2": {"Vzz_1e21_V_per_m2": 6.22, "asymmetry": 0.61, "isotope": "105Pd", "quadrupole_coupling_size_MHz": 99.3, "highest_NQR_line_MHz": 28.0}, "Cu": {"Vzz_1e21_V_per_m2": 0.81, "asymmetry": 0.63, "Vzz_axis": "at 25° to its shortest bond (to Pd)", "isotope": "63Cu", "quadrupole_coupling_size_MHz": 4.31, "highest_NQR_line_MHz": 2.3}}}, "structure": {"cell": {"a": 11.756, "c": 6.686}, "sites": [["Ta", "3a", 0, 0, 0], ["Pd", "18f", 0.0135, 0.1401, 0.6672], ["Pd", "18f", 0.0672, 0.5613, 0.6708], ["Cu", "18f", 0.035, 0.2811, 0.3273]], "relaxed_in": "r²SCAN", "starting_structure": "a calculated one from the Alexandria database"}, "ground_state": {"method": "r²SCAN", "program": "our DFT code", "energy_above_hull_meV_per_atom": 33, "magnetic_order": "none"}, "notes_on_the_results": {"notes": ["By Löwdin's projections, Cu's d orbitals hold 9.78 electrons, and dxy + dx²−y² − (dxz + dyz)/2 − dz² is 0.00, with z along the axis of Vzz. These counts move charge from anions to cations, so they compare only between sites with like neighbours, and to about 0.03 electron. A positive imbalance makes Vzz more positive, but uneven p orbitals, which aren't counted, often outweigh it.", "The gradient at Pd1 and Pd2 is what is left of large parts that cancel. In our repeats of gradients over 0.3 × 10²¹ V/m² that passed our other checks, our DFT code's and VASP's sizes differed by over a quarter at 3 of 36 sites of Pd and 12 of 55 of Pt.", "At Ta, Pd1 and Pd2, a coarser mesh of k-points may change the gradient by up to a quarter, or by 0.04 × 10²¹ V/m² where it is small."]}, "run_times": {"this_property": ["Our DFT code, r²SCAN single point with electric field gradients, 2 runs (19 atoms): 26 s (392 k-points) and 64 s (756 k-points) on 16 vCPUs (Intel Xeon).", "Our DFT code, r²SCAN single point (19 atoms, 392 k-points): 36 s on 16 vCPUs (Intel Xeon).", "Together these used 34 vCPU-minutes."]}}